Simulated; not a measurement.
{"formula": "MnIr3Al4", "space_group": "Pmmm", "property": "surface energy and work function", "of": {"face": "(0 1 0)", "terminations": ["Ir2Al2, with MnIrAl2 at 2.12 Å beneath it as cut", "MnIrAl2, with Ir2Al2 at 2.12 Å beneath it as cut"]}, "method": {"name": "r²SCAN on a slab", "program": "dft", "known_error": "In our r²SCAN tests on four faces of Fe and Ni, work functions were 0.25 to 1.0 eV too low, and Fe's mean surface energy matched measurement; other magnets' are untested."}, "notes": ["The slab was started in the crystal's magnetic order, and no other was tried at the face.", "The surface stress is rough: in our test on one face of a metal, it went from 0.8 to 1.9 N/m with the mesh and the thickness.", "The moments are sizes, for each element's outermost atoms, however deep those lie. Each is within a sphere whose radius is about 0.4 of its atom's shortest bond, so a change in that bond at the face changes the value by that alone.", "The slab's two sides differ, so its energy and stress are their means, and any pair of numbers is in the order of the terminations.", "The slab is bare and stoichiometric. A learned potential (PET-OMat) chose its cut and starting positions, from which r²SCAN relaxed it, with its middle held. A reconstruction may have been missed, and no other thickness was tried.", "The values leave out spin–orbit coupling.", "The remaining notes are on the crystal's structure and ground state.", "r²SCAN can give a metal moments that are too large, or that the real one lacks, and can choose the wrong order."], "structure": {"cell": {"a": 2.989, "b": 4.235, "c": 8.507}, "sites": [["Mn", "1a", 0, 0, 0], ["Ir", "1c", 0, 0, 0.5], ["Ir", "2r", 0, 0.5, 0.2488], ["Al", "1f", 0.5, 0.5, 0], ["Al", "1h", 0.5, 0.5, 0.5], ["Al", "2s", 0.5, 0, 0.2508]], "relaxed_in": "r²SCAN", "starting_structure": "a calculated one from the Alexandria database", "slab": {"atoms": 24, "thickness_A": 12.7, "surface_cell": {"a": 2.99, "b": 8.51, "gamma": 90.0}}}, "values": {"mean_surface_energy_J_per_m2": 1.67, "work_function_eV": [4.69, 4.71], "mean_tensile_surface_stress_averaged_over_directions_N_per_m": 3.4, "outer_atoms_move_out_from_slab_middle_A": [{"Ir": -0.13, "Al": {"least": 0.04, "greatest": 0.46}}, {"Mn": 0.31, "Ir": -0.13, "Al": 0.05}], "moment_within_spheres_of_topmost_atoms_μB": [{"Mn": 3.56}, {"Mn": 3.89}], "their_moment_within_spheres_in_the_crystal_μB": [{"Mn": 3.1}, {"Mn": 3.1}]}, "ground_state": {"method": "r²SCAN", "program": "dft", "energy_above_hull_meV_per_atom": 59, "magnetic_order": "ferromagnetic"}, "notes_on_the_results": {"notes": ["The cut breaks 23.6 Ir–Al (2.59 Å), 15.7 Al–Al (3.00 to 3.01 Å), 7.9 Ir–Ir (3.01 Å), 7.9 Mn–Al (2.59 Å) and 7.9 Mn–Ir (2.99 Å) bonds per nm², for the two new faces together."]}, "run_times": {"this_property": ["The learned potential PET-OMat, first guess at the structure, which DFT may not use (8 atoms): 16 s on 4 vCPUs (AMD EPYC).", "The learned potential PET-OMat, screening and relaxations of candidate slabs, 3 runs (at most 96 atoms): from 34 s (1 face) to 2.4 min (12 faces) on 16 vCPUs (AMD EPYC), summing to 3.7 min.", "r²SCAN relaxation in a fixed cell, 5 runs (spin-polarised, cell with vacuum): from 44 s (16 atoms, 117 k-points, 6 steps) to 3.6 min (48 atoms, 26 k-points, 6 steps) on 16 vCPUs, summing to 7.6 min.", "r²SCAN single point, 9 runs (spin-polarised): from 13 s (8 atoms, 2,128 k-points) to 3.0 min (48 atoms, 57 k-points, cell with vacuum) on 16 vCPUs, summing to 8.7 min.", "Together these used 5.4 vCPU-hours.", "These runs were for 5 cuts of its faces together."]}}